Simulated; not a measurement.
{"formula": "Tl3CrF6", "space_group": "P2_1/c", "property": "a calculation that gave no result", "of": {"calculation": "magnetocrystalline anisotropy", "settings": {"functional": "r2SCAN", "self-consistent": false}}, "method": {"name": "magnetocrystalline anisotropy, for the crystal as relaxed in r²SCAN+U (U = 1 eV on Cr)", "program": "dft"}, "notes": ["The remaining notes are on the crystal's structure and ground state.", "In our tests on five chlorides and bromides, the gap in r²SCAN with a U was up to 1.5 eV too narrow. We have tested no fluoride, whose gap may be several eV too narrow.", "With spin–orbit coupling a gap in r²SCAN+U is usually too narrow, so it needn't be nearer the real one than the gap without.", "r²SCAN+U can choose the wrong magnetic order, or give one to a crystal that really has none."], "caution": "The crystal's structure or ground state is in some doubt; see the notes after the results.", "structure": {"cell": {"a": 5.907, "b": 6.792, "c": 10.654, "beta": 122.13}, "sites": [["Tl", "2a", 0, 0, 0], ["Tl", "4e", 0.25, 0.034, 0.7395], ["Cr", "2d", 0.5, 0, 0.5], ["F", "4e", 0.227, 0.653, 0.0013], ["F", "4e", 0.2522, 0.068, 0.2963], ["F", "4e", 0.3837, 0.2225, 0.5621]], "relaxed_in": "r²SCAN+U (U = 1 eV on Cr)", "starting_structure": "a guess, made by putting other elements into another crystal's structure, and relaxing or resizing it with learned potentials"}, "ground_state": {"method": "r²SCAN+U", "program": "dft", "energy_above_hull_meV_per_atom": 0, "magnetic_order": "ferromagnetic", "kind_of_order_is_decided_in_this_method": false}, "notes_on_the_results": {"notes": ["The anisotropy is not settled, since second variation comes out unstable, and self-consistent runs alone aren't made for an order of so low a symmetry. The finest k-mesh has 36 points, with a smearing of 0.05 eV. An unstable response may be the method's fault, or the calculated collinear order may be no minimum.", "The remaining notes are on the crystal's structure and ground state.", "The magnetic order is undecided, since the lowest states are too close to rank with confidence.", "The gap depends on the order: in r²SCAN+U and on the same k-points, another state, with opposed spins and no net moment, has a gap that is 0.12 eV wider."]}, "run_times": {"this_calculation": ["r²SCAN single point with force-theorem magnetic anisotropy, stopped by an error, 3 runs (20 atoms, 36 k-points, spin-polarised): 49 to 97 s each on 16 vCPUs (Intel Xeon), summing to 3.7 min.", "r²SCAN single point (20 atoms, 36 k-points, spin-polarised): 21 s on 16 vCPUs (Intel Xeon).", "pymatgen, Ewald sums of magnetic dipoles: 1 s on 4 vCPUs (Intel Xeon).", "Together these used 64 vCPU-minutes."]}}